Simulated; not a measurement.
{"formula": "Sc3Se4", "space_group": "R-3m", "property": "optical response and colour of a metal", "method": {"name": "r²SCAN+rVV10", "program": "dft", "known_error": "In our tests on 21 metals, its reflectance near 633 nm missed the measured one by 4 percentage points in the median, but by 19 to 28 in copper, TiN and AuAl₂, and in an earlier test by 38 in VN."}, "notes": ["The spectrum is that of independent particles, without local fields or spin–orbit coupling. The free electrons' damping isn't calculated, but taken as 0.1 eV. The transitions between bands are smeared by 0.1 eV, and their lifetimes, which would smooth peaks and dips, are left out.", "A reflectance is a flat surface's at normal incidence, and the colour is that of its mirror reflection in daylight. They and ε are means over polarisations. The film is free-standing and has that mean ε, and the sunlight is AM1.5G. The sphere is far smaller than the wavelength, and a value for a range is a mean over photon energy.", "Local fields would change ε most for light polarised perpendicular to its layers.", "The lowest plasmon is taken as the first energy at which ε₁ rises through zero with an ε₂ under 2, or under 5 if that zero is sharp. The strongest peak of energy loss can lie far higher. Over 8 eV ε₁ often grazes zero, so the plasmon can be many eV wide, and another zero could have counted. Its energy hasn't been tested against measurement."], "structure": {"cell": {"a": 3.842, "c": 37.99}, "sites": [["Sc", "3a", 0, 0, 0], ["Sc", "6c", 0, 0, 0.2448], ["Se", "6c", 0, 0, 0.1242], ["Se", "6c", 0, 0, 0.3754]], "relaxed_in": "r²SCAN+rVV10", "starting_structure": "a calculated one from the Alexandria database"}, "values": {"unscreened_plasma_energy_of_free_electrons_eV": 2.45, "least_unscreened_plasma_energy_over_polarisations_eV": 0.7, "polarisation_of_plasmon_and_onset": "across c", "lowest_plasmon_eV": 18.26, "interband_onset_eV": 0.53, "reflectance_percent": {"450 nm": 32, "550 nm": 27, "633 nm": 25, "650 nm": 24}, "permittivity_at_633_nm": {"ε1": 8.7, "ε2": 1.6}, "interband_ε2": {"0.5 eV": 0.48, "0.75 eV": 11, "1 eV": 12, "1.25 eV": 3.0, "1.5 eV": 0.99, "2 eV": 1.9, "3 eV": 9.0, "5 eV": 7.2}, "colour_CIELAB": {"L*": 59, "a*": 2, "b*": -7, "C*": 7}, "sunlight_absorbed_by_an_opaque_piece_percent": 70, "daylight_through_a_10_nm_film_percent": 61, "width_of_hyperbolic_range_eV": 0.34, "absorption_of_a_small_sphere_in_water_um2_per_um3": {"400 to 700 nm": 6.0, "700 to 1350 nm": 9.2}, "mean_interband_ε2_from_800_to_2500_nm": 6.3}, "ground_state": {"method": "r²SCAN+rVV10", "program": "dft", "energy_above_hull_meV_per_atom": 105, "magnetic_order": "none"}, "notes_on_the_results": {"notes": ["The free electrons' plasma energy is 2.45 eV (3.0 across c and 0.7 along c). The plasmon is given for light polarised across c, where the crystal conducts best. That polarisation's ε₁ first rises through zero at 1.15 eV, but with an ε₂ of 2.8 that is too damped to count as a plasmon. With such a loss a zero counts only if its width is under a fifth of its energy, and this one's width is 0.31 eV. The lowest zero that is sharp, or has little loss, is the plasmon at 18.26 eV. By axis, the lowest plasmons are: none under 8 eV (a zero at 1.15 eV is too damped) across c and 1.39 eV (a zero at 0.14 eV is too damped) along c.", "Up to 8 eV, the mean ε₂ of the transitions between bands has 5 peaks, of which the lowest in energy and the most prominent are 17 at 0.9 eV, 11 at 3.1 eV, 12 at 3.7 eV and 9.0 at 5.2 eV. For light polarised across c, the ε₂ of the transitions between bands first reaches 1 at 0.53 eV. A clear window, in which it stays under 1 just above the plasmon, is looked for only where the plasmon lies under 5 eV.", "At 633 nm, depending on the polarisation, it reflects 26% across c and 22% along c, a contrast of 4 points.", "Between 0.5 and 5 eV, a small sphere of it in water absorbs with its most prominent peak at 1.08 eV, where its cross-section for each volume is 18 μm² per μm³ and ε is −1.4 + 3.9i for the polarisation that absorbs most. By 5 eV that cross-section has risen further, to 33. The sphere's plasmon needs ε₁ near −3.5 and a small ε₂.", "From 0.3 eV, the lowest energy that is looked at, to 0.64 eV the crystal is hyperbolic: ε₁ is negative for one polarisation and positive for another, and in both larger in size than ε₂. The loss matters least at 0.43 eV, where ε is −33 + 11i across c and 17 + 0.60i along c. Its upper end is set by the negative ε₁, and just beyond it ε is −6.0 + 6.6i across c.", "The remaining notes are on the crystal's structure and ground state.", "The crystal lies 105 meV per atom above another structure of this formula, one built by analogy with a form of Sc₃Se₂S₂, in space group C2/m."]}, "run_times": {"this_property": ["r²SCAN+rVV10 single point with independent-particle optics (7 atoms, 432 k-points, 110 bands, k·p interpolation between the k-points): 46 s on 4 vCPUs (AMD EPYC)."]}}